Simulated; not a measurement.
{"formula": "NiHf8Te6", "space_group": "Pmmn", "property": "band gap", "method": {"name": "HSE06, without phonons or spin–orbit coupling", "program": "dft", "known_error": "In our tests HSE06 left no gap in two magnets that are measured to have one of about 1 eV or more."}, "notes": ["The calculation keeps the crystal's symmetry, so it could miss a gap that needs orbitals or charges to order, or atoms to pair."], "caution": "The crystal's structure or ground state is in some doubt; see the notes after the results.", "values": {"band_gap_eV": 0.0, "sizes_of_the_largest_moments_within_atomic_spheres_μB": {"Ni": 0.12}}, "structure": {"origin_choice": 2, "cell": {"a": 3.752, "b": 25.835, "c": 7.708}, "sites": [["Ni", "2a", 0.25, 0.25, 0.1582], ["Hf", "2a", 0.25, 0.25, 0.5529], ["Hf", "2b", 0.25, 0.75, 0.0811], ["Hf", "4e", 0.25, 0.1515, 0.9398], ["Hf", "4e", 0.25, 0.5529, 0.9412], ["Hf", "4e", 0.25, 0.6869, 0.7349], ["Te", "4e", 0.25, 0.0469, 0.7812], ["Te", "4e", 0.25, 0.0969, 0.2942], ["Te", "4e", 0.25, 0.668, 0.3546]], "relaxed_in": "r²SCAN", "starting_structure": "a calculated one from the Materials Cloud three-dimensional crystals database, as copied in the data set Massive Atomic Diversity"}, "ground_state": {"method": "r²SCAN", "program": "dft", "energy_above_hull_meV_per_atom": 11, "band_gap_eV": 0.0, "band_gap_with_spin_orbit_eV": 0.0, "magnetic_order": "ferromagnetic", "kind_of_order_is_decided_in_this_method": false}, "notes_on_the_results": {"notes": ["Neither spin has a gap at the Fermi level in HSE06.", "The remaining notes are on the crystal's structure and ground state.", "The magnetic order is undecided, since the lowest states are too close to rank with confidence. DFT often gives a metal weak moments that the real one lacks, so this one's may not be real."]}, "run_times": {"this_property": ["HSE06 single point with band energies (30 atoms, 15 k-points, bands at 3 k-points, spin-polarised): 29 min on 32 vCPUs (AMD EPYC).", "PBEsol+U single point (30 atoms, 8 k-points, spin-polarised): 44 s on 4 vCPUs (Intel Xeon 6975P-C).", "HSE06 single point (30 atoms, 15 k-points, spin-polarised): 33 min on 32 vCPUs (AMD EPYC).", "Together these used 33 vCPU-hours."]}}